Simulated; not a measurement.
{"formula": "Sr2AlMoO6", "space_group": "I4/mmm", "property": "surface energy and band edges", "of": {"face": "(1 0 1)", "terminations": ["Al, with SrO3 at 1.11 Å beneath it as cut", "SrO3, with Mo at 1.13 Å beneath it as cut"]}, "method": {"name": "r²SCAN+U (U = 2.7 eV on Mo) on a slab", "program": "dft"}, "notes": ["Those differ slightly, which adds to the error of any difference between the runs, and can by itself fail a check.", "The cut breaks 23.1 Sr–O (2.73 to 2.77 Å) and 11.5 Al–O (1.91 Å) bonds per nm², for the two new faces together.", "The slab's two sides differ, so its energy and stress are their means, and any pair of numbers is in the order of the terminations.", "With a U, the d or f electrons at a face may have several states, and no other was sought.", "The slab is bare and stoichiometric. A learned potential (PET-OMat) chose its cut.", "The remaining notes are on the crystal's structure and ground state.", "The gap in r²SCAN+U may be too narrow, but a U on Mo or W can also open a gap in a crystal that is really a metal.", "r²SCAN+U can choose the wrong magnetic order, or give one to a crystal that really has none.", "A U can give moments to a compound with one d electron that really has none, as it does the metal SrVO₃, and VO₂, whose ions really pair."], "caution": "Some of these results are doubtful; see the notes after them.", "structure": {"cell": {"a": 5.529, "c": 7.614}, "sites": [["Sr", "4d", 0, 0.5, 0.25], ["Al", "2a", 0, 0, 0], ["Mo", "2b", 0, 0, 0.5], ["O", "4e", 0, 0, 0.2507], ["O", "8h", 0.2439, 0.2439, 0]], "relaxed_in": "r²SCAN+U (U = 2.7 eV on Mo)", "starting_structure": "a calculated one from the Alexandria database", "slab": {"atoms": 100, "thickness_A": 22.4, "surface_cell": {"a": 5.46, "b": 9.54, "gamma": 90.9}}}, "values": {"mean_surface_energy_J_per_m2": null, "ionisation_energy_eV": null, "electron_affinity_eV": null}, "ground_state": {"method": "r²SCAN+U", "program": "dft", "energy_above_hull_meV_per_atom": 0, "magnetic_order": "antiferromagnetic"}, "notes_on_the_results": {"notes": ["As cut, the slab has an electric field inside, from a polar cut or from charge that passes between its sides, and it wasn't relaxed. Another termination of this face needn't have one. Such a field tilts a slab's levels, and makes its energy depend on its thickness. So its figures are unreliable, and none is given as a value.", "The remaining notes are on the crystal's structure and ground state.", "The crystal's relaxation began in space group C2/m with 10 atoms in the primitive cell, and ended within 0.03 Å of the higher symmetry of space group I4/mmm.", "Against the structure on which the magnetic orders were first compared, the lowest one's relaxation shifts atoms by up to 0.06 Å."], "on_the_method": {"known_error": "None applies, since it gives no value."}}, "run_times": {"this_property": ["The learned potential PET-OMat, first guess at the structure, which DFT may not use (20 atoms): 9 s on 4 vCPUs (AMD EPYC).", "The learned potential PET-OMat, screening and relaxations of candidate slabs, 5 runs: from 48 s (at most 96 atoms, 1 face) to 12 min (at most 200 atoms, 5 faces) on 16 vCPUs, summing to 20 min.", "r²SCAN+U single point, 17 runs (spin-polarised): from 15 s (20 atoms, 180 k-points) to 38 min (100 atoms, 60 k-points, cell with vacuum) on 16 vCPUs, summing to 72 min.", "r²SCAN+U relaxation in a fixed cell, 10 runs (spin-polarised): from 61 s (20 atoms, 144 k-points, 6 steps) to 11 min (60 atoms, 25 k-points, cell with vacuum, 7 steps) on 16 vCPUs, summing to 46 min.", "r²SCAN+U single point with band energies, 5 runs (spin-polarised): from 9 s (20 atoms, 32 k-points, bands at 1 k-point) to 6.7 min (100 atoms, 18 k-points, bands at 22 k-points, cell with vacuum) on 16 vCPUs, summing to 15 min.", "HSE06 single point with band energies (20 atoms, 32 k-points, bands at 3 k-points, spin-polarised): 35 s on 16 vCPUs (AMD EPYC).", "PBEsol+U single point, 2 runs (20 atoms, 12 k-points, spin-polarised): 9 to 10 s each on 4 vCPUs (AMD EPYC).", "PBEsol+U search for the lowest filling of the orbitals (20 atoms, 12 k-points, spin-polarised, light settings): 35 s on 4 vCPUs (AMD EPYC).", "HSE06 single point with band energies (20 atoms, 32 k-points, bands at 3 k-points, spin-polarised): 3.5 min on 16 vCPUs (AMD EPYC).", "HSE06 single point, with its SCF unconverged, 2 runs (40 atoms, 9 k-points, spin-polarised, cell with vacuum): 2.4 to 12 min each on 16 vCPUs.", "HSE06 single point, 2 runs (spin-polarised, cell with vacuum): 24 min (40 atoms, 9 k-points) and 2.6 h (60 atoms, 6 k-points) on 16 vCPUs (Intel Xeon).", "r²SCAN+U single point (100 atoms, 16 k-points, spin-polarised, cell with vacuum): 14 min on 16 vCPUs (AMD EPYC).", "Together these used 98 vCPU-hours.", "These runs were for 5 cuts of its faces together."]}}